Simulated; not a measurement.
{"material": "A free film of monoclinic (P2₁/c) ZrO2 with (111) faces, 5 layers of cations thick, at its crystal's own lattice, with 1 × (HCl taken up) on each face of the cell", "series": ["A free film of monoclinic (P2₁/c) ZrO2 with (111) faces, 5 layers of cations thick, at its crystal's own lattice, with both faces ended alike. What changes is the ending.", "A free film of a compound in the phase monoclinic (P2₁/c) with (111) faces, 5 layers of cations thick, at its crystal's own lattice, with 1 × (HCl taken up) on each face of the cell. What changes is the compound.", "A free film of ZrO2 with faces that come from the fluorite cube's {111}, 5 layers of cations thick, at its crystal's own lattice, with 1 × (HCl taken up) on each face of the cell. What changes is the phase and its face.", "A free film of monoclinic (P2₁/c) ZrO2 with (111) faces, 5 layers of cations thick, at its crystal's own lattice, with n × (HCl taken up) on each face of the cell. What changes is the number n."], "method": "Plane-wave PAW DFT in VASP 6.6.1, with static nuclei and a 600 eV cutoff, on a neutral periodic film of Zr20O40Cl2H2 with 14 Å of vacuum and a dipole correction. It was cut from the crystal's r²SCAN+rVV10 structure (indexed on a cell of 5.130, 5.234 and 5.291 Å at 90.0°, 99.1° and 90.0°), with a face of 7.328 × 7.442 Å at 115.0°. Energies are on a 1×2 k-mesh that is shifted off Γ. Levels are on a 2×2 one with Γ, which can miss a band's edge, and so are HSE06's energies, as differences from r²SCAN+rVV10's. One-shot HSE06 is HSE06's energy and levels on r²SCAN+rVV10's orbitals, without self-consistency. There is no vibrational energy, substrate or electrode. The learned potential PET-MAD, with an electrostatic term of ours, relaxed 437 arrangements of a face on 1 cut of the crystal, with the inside held, and then 45 whole films. With its steps, r²SCAN+rVV10 relaxed 3 structures, and this is the lowest that keeps the phase. The others ended +0.08 and +0.15 eV from it. No larger cell was searched, and no other phase unless the film fell into it. Every atom was free, with no symmetry. The other functionals' values are single points on that structure and on its crystal's. By our own marks, a film keeps its phase if at most a twentieth of its middle layers' bonds break, as few are new, and as vectors they lie within 0.42 Å of the crystal's on average. A bond that moves by over 1.2 Å counts as broken.", "known_errors": ["We have no measured energy for this sort of ending.", "The crystals' ionisation energies in HSE06, one-shot or self-consistent, against 9 from photoemission on oxides and GaN: 7% off on average (our mark is 10%), and 3 are too large in size; the changes between them are 71% off (mark 50%), and 24 of 27 go the right way. This missed our marks.", "A search with twice the effort, from another seed, found a lower form, by over 0.02 J/m², in 3 of 34 films with an ending or moved ions that keep their phase. The largest gain was 0.09 J/m², or 8% of their mean surface energy.", "The records give the forms so found, but a film with no such start may have missed as much.", "With hydrogen on the faces, the levels depend on which of several nearly tied arrangements is lowest. In 33 of our first 94 watered films with several forms, those within 0.1 eV of each other differed by over 0.5 eV in the vacuum's step, and by up to 1.9 eV, or 30% of an ionisation energy.", "In PBEsol, Quantum ESPRESSO's energies for each area differ from VASP's by 1.1% on average, in 82 of our bare films.", "On average over the 319 of our bare ZrO2 films that had both, one-shot HSE06 differs from self-consistent HSE06 by 0.2% in the energy for each area, +0.05 eV (+0.6%) in the ionisation energy and +0.12 eV (+2.4%) in the gap."], "thickness_at_the_crystal's_density_nm": 1.42, "r²SCAN+rVV10_phase": "Of the 56 bonds that its middle has as cut, it has broken 0, and it has made 0 new. As vectors they lie 0.07 Å from the crystal's. The coordination there is 6.7. So it keeps its phase.", "energies": {"about": "The film's energy over that of its crystal and the gases, for the area of its two faces, so it's their mean. The cell takes up 2 HCl, as free molecules at 0 K.", "surface_energy_J_per_m2": {"r²SCAN+rVV10": 0.91, "r²SCAN": 0.74, "PBEsol": 0.707, "LDA": 0.829, "one-shot HSE06": 0.68, "spread_as_percent_of_the_main_value": 25}, "the_compound's_usual_phase": "monoclinic (P2₁/c)", "the_film's_energy_over_that_phase's_crystal_and_the_gases_meV_per_cation": {"r²SCAN+rVV10": 280.7, "r²SCAN": 228.3, "PBEsol": 218.2, "LDA": 255.7, "one-shot HSE06": 209.7}, "coverage": "2.02 × (HCl taken up) per nm²", "energy_of_the_change_from_the_bare_film_eV": {"for": "each (HCl taken up)", "r²SCAN+rVV10": -2.017, "r²SCAN": -1.851, "PBEsol": -1.774, "LDA": -2.128, "one-shot HSE06": -1.735, "methods_agree_on_the_sign": "yes"}}, "r²SCAN+rVV10_stress": {"about": "The film's stress beyond its crystal's, as the mean of its two faces. It's positive where a face would shrink, and x is along the cell's first axis.", "surface_stress_N_per_m": {"xx": 3.96, "yy": 0.77, "xy": -0.96}}, "levels_eV": {"the_top's_vacuum_over_the_bottom's": {"r²SCAN+rVV10": 0.0, "r²SCAN": 0.0, "PBEsol": 0.0, "LDA": 0.0}, "about_the_edges": "Against the vacuum beside each face. The film's own edges are its last filled and first empty levels, wherever in the film they lie. The crystal's edges are those of the bulk, placed by the mean potential at the middle layers' cations, so they leave out surface states and confinement.", "the_film's_own_edges": {"r²SCAN+rVV10": {"top": {"ionisation_energy": 7.76, "electron_affinity": 3.72}, "bottom": {"ionisation_energy": 7.77, "electron_affinity": 3.73}, "gap": 4.04}, "one-shot HSE06": {"top": {"ionisation_energy": 8.46, "electron_affinity": 3.28}, "bottom": {"ionisation_energy": 8.46, "electron_affinity": 3.28}, "gap": 5.18}}, "the_crystal's_edges": {"r²SCAN+rVV10": {"top": {"ionisation_energy": 8.07, "electron_affinity": 3.92}, "bottom": {"ionisation_energy": 8.07, "electron_affinity": 3.93}, "gap": 4.15}, "one-shot HSE06": {"top": {"ionisation_energy": 8.8, "electron_affinity": 3.49}, "bottom": {"ionisation_energy": 8.8, "electron_affinity": 3.49}, "gap": 5.31}}, "change_in_the_crystal's_ionisation_energy_from_the_bare_film_as_the_faces'_mean": {"r²SCAN+rVV10": 0.87, "one-shot HSE06": 0.87, "methods_agree_on_the_sign": "yes"}}, "r²SCAN+rVV10_structure": {"about": "Coordinations are Hoppe's effective ones, with their weighted bond lengths. An anion's charge is Bader's, with its hydrogens'. A face's anions are those down to 1.2 Å under its outer layer of cations.", "space_group_within_0.05_A": "P-1", "its_cut_leaves_two_like_faces": true, "the_crystal": {"coordination": 6.7, "bond_A": 2.143, "bader_charge_e": 2.67, "anions": ["4 O on 3 cations at 2.10 Å, -1.31 e", "4 O on 4 cations at 2.21 Å, -1.36 e"]}, "layers_of_cations_from_the_top": {"coordination": [5.9, 6.6, 6.7, 6.6, 5.9], "bond_A": [2.146, 2.137, 2.14, 2.137, 2.146], "bader_charge_e": [2.65, 2.67, 2.67, 2.67, 2.65]}, "spacings_between_them_A": [2.845, 2.85, 2.85, 2.845], "their_changes_from_the_crystal's_percent": [0.2, 0.4, 0.4, 0.2], "each_face's_anions_and_any_foreign_ones_inside": {"top": ["1 Cl on 1 cation at 2.50 Å, -0.69 e", "1 O on 2 cations at 2.02 Å, -1.27 e", "4 O on 3 cations at 2.14 Å, -1.32 e", "2 O on 4 cations at 2.21 Å, -1.34 e", "1 OH on 2 cations at 2.14 Å, -0.70 e"], "bottom": ["1 Cl on 1 cation at 2.50 Å, -0.69 e", "1 O on 2 cations at 2.02 Å, -1.27 e", "4 O on 3 cations at 2.14 Å, -1.32 e", "2 O on 4 cations at 2.21 Å, -1.34 e", "1 OH on 2 cations at 2.14 Å, -0.70 e"]}, "cell_A": [[7.328, 0.0, 0.0], [-3.15, 6.743, 0.0], [0.0, 0.0, 30.1]], "fractional_positions": {"Cl": "0.7287 0.4950 0.7670; 0.8315 0.6558 0.2330", "H": "0.4505 0.2990 0.7475; 0.1098 0.8519 0.2526", "O": "0.3301 0.2403 0.7284; 0.9890 0.3360 0.7155; 0.5271 0.9683 0.7140; 0.9614 0.8542 0.7053; 0.1786 0.6702 0.6737; 0.5761 0.5354 0.6701; 0.1350 0.1680 0.6554; 0.7527 0.2649 0.6516; 0.7121 0.9118 0.6327; 0.3463 0.9993 0.6249; 0.8964 0.6447 0.6194; 0.2995 0.4998 0.6122; 0.5333 0.3305 0.5774; 0.9405 0.1840 0.5709; 0.4873 0.8249 0.5642; 0.1332 0.9230 0.5550; 0.0585 0.5615 0.5388; 0.7129 0.6659 0.5322; 0.2594 0.3126 0.5223; 0.6629 0.1609 0.5173; 0.8976 0.9898 0.4827; 0.3010 0.8381 0.4777; 0.8475 0.4849 0.4678; 0.5018 0.5893 0.4612; 0.4273 0.2278 0.4450; 0.0731 0.3259 0.4358; 0.6199 0.9667 0.4291; 0.0273 0.8202 0.4226; 0.2611 0.6510 0.3878; 0.6642 0.5059 0.3806; 0.2140 0.1514 0.3751; 0.8482 0.2389 0.3673; 0.8075 0.8857 0.3485; 0.4254 0.9829 0.3446; 0.9844 0.6153 0.3299; 0.3820 0.4805 0.3263; 0.5990 0.2965 0.2947; 0.0332 0.1825 0.2860; 0.5713 0.8148 0.2845; 0.2302 0.9105 0.2716", "Zr": "0.8080 0.0505 0.6928; 0.2690 0.9811 0.6915; 0.8558 0.5336 0.6889; 0.2709 0.4387 0.6836; 0.6246 0.6448 0.6021; 0.1791 0.7093 0.5967; 0.6556 0.1197 0.5925; 0.2127 0.1837 0.5874; 0.9832 0.3041 0.5038; 0.5489 0.3771 0.5034; 0.0115 0.7737 0.4967; 0.5774 0.8468 0.4962; 0.3480 0.9671 0.4126; 0.9048 0.0307 0.4074; 0.3815 0.4413 0.4033; 0.9362 0.5059 0.3980; 0.2897 0.7120 0.3164; 0.7047 0.6171 0.3111; 0.2915 0.1698 0.3085; 0.7522 0.1003 0.3072"}}, "run_times": ["a crystal's r²SCAN+rVV10 relaxation in VASP, with steps from PET-MAD (12 atoms): 274 s on 16 vCPUs (AMD EPYC).", "a search of the faces with the learned potential PET-MAD, 5 runs (60 to 64 atoms): 217 to 366 s each on 16 vCPUs (AMD EPYC, Intel Xeon).", "a film's r²SCAN+rVV10 relaxation in VASP, with steps from PET-MAD, 4 runs (60 to 64 atoms): 709 to 1,401 s each on 16 vCPUs (AMD EPYC, Intel Xeon).", "relaxations with the learned potential PET-MAD, 2 runs (60 to 64 atoms): 32 to 36 s each on 8 vCPUs (AMD EPYC, Intel Xeon).", "a film's single points in VASP, in r²SCAN+rVV10, r²SCAN, PBEsol and the LDA, with Bader's charges by critic2, 2 runs (60 to 64 atoms): 962 to 1,377 s each on 16 vCPUs (AMD EPYC, Intel Xeon).", "a film's one-shot HSE06 single point in VASP, after one in r²SCAN+rVV10 (64 atoms): 1,182 s on 32 vCPUs (AMD EPYC).", "a crystal's single points in VASP, in r²SCAN+rVV10, r²SCAN, PBEsol and the LDA, with Bader's charges by critic2 (12 atoms): 274 s on 8 vCPUs (AMD EPYC).", "a crystal's one-shot HSE06 single point in VASP, after one in r²SCAN+rVV10, 2 runs (12 atoms): 165 to 197 s each on 8 vCPUs (AMD EPYC, Intel Xeon).", "a crystal's single points in VASP, in r²SCAN+rVV10, r²SCAN, PBEsol and the LDA, with Bader's charges by critic2 (12 atoms): 179 s on 16 vCPUs (AMD EPYC).", "a film's one-shot HSE06 single point in VASP, after one in r²SCAN+rVV10 (60 atoms): 1,140 s on 16 vCPUs (AMD EPYC).", "a molecule's r²SCAN+rVV10 relaxation in VASP, and its single points in the other functionals (2 atoms): 239 s on 16 vCPUs (AMD EPYC)."]}